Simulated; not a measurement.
{"what": "Modifying a surface, as before an etch: added HF, on bare α-MoO₃(010)", "coverage": "2 HF molecules in the cell, which is 1.5 per nm², or 2/9 for each (1×1) cell of the unreconstructed face", "series": "The coverage changes, through 1, 2, 4, 7, 9 and 14 in the cell.", "method": "Plane-wave PAW DFT in our DFT code, with a smooth cutoff centred on 570 eV, a Γ-centred 2×2 mesh, a dipole correction, and Gaussian smearing of 0.02 eV, extrapolated to zero. Slabs and gases were relaxed in r²SCAN+rVV10. RPBE, rev-vdW-DF2 and HSE06 are single points on the r²SCAN+rVV10 structures and lattice, and of those only rev-vdW-DF2 has dispersion. The cell keeps the untreated lattice, so a modified layer can be strained. Energies have no zero-point, thermal or spin–orbit terms, and none is a barrier. Each slab's energy had a search for lower electronic states, spin-polarised ones included (a lighter one in HSE06). Each gas is the lowest of a few shapes, in each functional's own lowest spin, which needn't be the measured ground state.", "starting_surface": "Mo₁₈O₅₄, over 129.2 Å². The slab was cut from the bulk crystal, with one double layer of octahedra, of which the lower Mo and two in three of their O are held. The face's indices are those of the setting Pbnm. The slab is one sheet, which is too thin for a step that removes Mo.", "search": "Basin hopping with short anneals, on the learned potentials PET-MAD-XS and PET-MAD-S (1.6), which have no spin, tried 3,802 structures, with the added atoms on the surface, in its bonds and beneath it. The lowest structures with other added elements were also tried here, first on a learned potential. The surface's own atoms could move, but none was added or lost. A structure didn't count if a molecule had come off (but for a hydride that hydrogen bonds hold), if two like added atoms had bonded, if one lay among the held atoms, or if it stood over 6 Å above the starting top. DFT calculated 16 of them and relaxed 11, with PET-MAD-S choosing the optimiser's steps. The lowest in this cell needn't be the real surface's form, nor one that it can reach.", "known_errors": "This surface's values haven't been checked against measurements. On elemental metals, r²SCAN+rVV10 overbound 14 measured adatoms by a mean 12% of their bonds (0.41 eV), and RPBE erred by 5%. Against nine measured enthalpies of reactions among main-group gases, the bare electronic energies were off by a mean 2% (0.16 eV) in r²SCAN+rVV10, 8% in RPBE, 5% in rev-vdW-DF2 and 2% in HSE06. Against four of tungsten's fluorides, which also lack spin–orbit coupling, r²SCAN+rVV10 overbound by a mean 7% (0.9 eV). Removal energies haven't been checked against measurements, and aren't etch rates. They can jump by several eV between coverages, with how well the hole heals. Of about 1,600 whose remaining atoms another calculation also reached, a fifth were over 10% lower with the rest in its lowest known form. RPBE's removal energies can be far below the others'. In one test each on Si, TiN and HfO₂, relaxing the slabs in RPBE at its own volume raised them by 1, 5 and 19% (up to 0.65 eV), which closed under a fifth of that difference. A second search, twice as hard and from another seed, ended over 0.05 eV a cell above or below the first in 3 of 78 plain overlayers, and in 33 of 76 rebuilt layers. Those 33 differed by a median 3% of the mean reaction energy (0.04 eV), and four by over 10%. On the same structures and one k-point, VASP differed from our DFT code by a mean 0.7% in both 173 reaction energies (0.01 eV) and 100 removal energies (0.03 eV).", "lowest_structure_in_r²SCAN+rVV10": "The added atoms lie on the surface, and break none of its back bonds. Still whole: 2 of the 2 HF.", "reaction_energies_eV (negative is downhill)": [{"reaction": "HF(g) → HF(surface, split or whole)", "mean_from_the_starting_surface": {"r²SCAN+rVV10": -0.38, "RPBE": -0.01, "rev-vdW-DF2": -0.29, "HSE06": -0.18}, "methods_on_its_sign": "too near zero to tell", "mean_from_1_to_2_in_the_cell": {"r²SCAN+rVV10": -0.45, "RPBE": -0.15, "rev-vdW-DF2": -0.38, "HSE06": -0.3}}], "taking_off_an_atom": {"about": "The energy to take one atom of the surface into the gas, alone or with ligands from within 5 Å. PET-MAD-S ranked up to 12 unlike atoms that have enough within that reach, mostly with only their own and the nearest others, and DFT relaxed what the easiest of those left behind. That had no further search, so each value is an upper bound on its reaction's energy in this cell. A lone atom was taken from a modified site. Bonds and moves are net changes, since a like atom can drop into the hole. Only these products were tried.", "from_this_surface": [{"leaves_as": "H₂O(g)", "its_unpaired_electrons_in_r²SCAN+rVV10": 0, "energy_eV": {"r²SCAN+rVV10": 1.56, "RPBE": 1.1, "rev-vdW-DF2": 1.47, "HSE06": 1.54}, "methods_on_the_sign": "they agree", "bonds_cut": {"Mo–O": 1, "F–H": 2}, "net_bonds_gained_by_the_rest": {"Mo–F": 2, "Mo–O": -1}, "its_ligands": "It had none of its 2 ligands, and took 2 from other atoms.", "atoms_tried": 6, "largest_move_of_the_rest_Å": 3.48, "with_the_rest_in_its_lowest_known_form": {"about": "Another calculation reached a lower structure of the remaining atoms, as the surface with O replaced by 2 F (1 in the cell). Getting there from this one may take several hops, which weren't calculated.", "energy_eV": {"r²SCAN+rVV10": 0.75, "RPBE": 0.16, "rev-vdW-DF2": 0.71, "HSE06": 0.61}}}]}, "the_modified_layer": {"about": "All in r²SCAN+rVV10, as means over each group. For the surface's own atoms, two numbers are the values before and after the modification. Bonds are judged by distance. A back bond joins two of the starting surface's atoms, other than H and terminal groups, and counts as broken once it's 25% longer or another atom has gone into it. ICOHP (more negative for a stronger covalent bond, and not a bond energy) and the bond order ICOBI come from our DFT code's own, still provisional projection, and compare only between bonds of the same elements. Bader's charges are left out where their basins are in doubt. Löwdin's depend on the projection, and show only trends.", "added_atoms": [{"atoms": "2 F, bonded to 1 H", "height_over_those_Å": -0.09, "Bader_charge_e": -0.76, "Löwdin_charge_e": -0.46, "F–H": {"length_Å": 0.944, "ICOHP_eV": -9.16, "ICOBI": 0.64}}, {"atoms": "2 H, bonded to 1 F", "height_over_those_Å": 0.09, "Bader_charge_e": 0.75, "Löwdin_charge_e": 0.49, "H–F": {"length_Å": 0.944, "ICOHP_eV": -9.16, "ICOBI": 0.64}}], "lowest_and_highest_added_atom_over_the_starting_top_Å": [0.31, 2.17], "mean_distance_to_the_nearest_like_added_atom_Å": {"F": 2.53, "H": 1.92}, "broken_back_bonds_in_the_cell": 0, "held_by_hydrogen_bonds_alone": {"HF": 2}}, "levels_eV": {"about": "The edges are the highest filled and lowest empty levels on the mesh, from the vacuum over the top face. The whole slab's are often states of its untreated back, so the upper half's take only levels with a third or more of their weight above about the starting slab's middle, and can jump by 1 eV or more as a level crosses that share. They are a thin slab's, which may be surface states, and aren't the bulk's ionisation energy or electron affinity.", "edges": {"r²SCAN+rVV10": {"before": {"whole_slab": [-8.9, -6.58], "upper_half": [-8.9, -6.58]}, "after": {"whole_slab": [-8.89, -6.57], "upper_half": [-8.89, -6.57]}}, "HSE06": {"before": {"whole_slab": [-9.62, -6.35], "upper_half": [-9.62, -6.35]}, "after": {"whole_slab": [-9.62, -6.34], "upper_half": [-9.62, -6.34]}}}, "rise_of_the_vacuum_level_over_the_held_atoms'_potential": {"r²SCAN+rVV10": 0.0, "RPBE": 0.0, "rev-vdW-DF2": 0.0, "HSE06": 0.0}}, "other_structures": {"others_that_r²SCAN+rVV10_relaxed_to_within_0.01_to_0.2_eV_a_cell": 3, "some_with_other_sites_or_bonds (which needn't be the next lowest)": [{"r²SCAN+rVV10_energy_above_this_one_eV_a_cell": 0.1, "added_atoms": "2 F bonded to 1 H; 2 H bonded to 1 F. Broken bonds of the surface's own: 1."}]}, "structure": {"about": "Relaxed in r²SCAN+rVV10, in Cartesian Å, and without its 36 deepest atoms.", "cell": [[11.036, 0.0, 0.0], [0.0, 11.71, 0.0], [0.0, 0.0, 26.0]], "added": ["F 8.64 10.53 10.40", "H 8.29 11.15 9.78", "H 9.70 9.92 9.34", "F 10.18 9.80 8.54"], "others": ["O 0.99 0.21 8.25", "O 8.16 0.18 8.24", "O 8.15 7.91 8.23", "O 4.60 4.03 8.22", "O 4.61 0.12 8.22", "O 1.05 7.87 8.22", "O 0.91 4.02 8.21", "O 8.27 4.01 8.21", "O 4.59 7.93 8.21", "Mo 0.92 0.29 6.59", "Mo 8.26 8.10 6.58", "Mo 0.93 8.10 6.58", "Mo 4.59 4.19 6.56", "Mo 4.59 0.29 6.56", "Mo 8.26 0.29 6.56", "Mo 0.91 4.19 6.56", "Mo 8.27 4.20 6.55", "Mo 4.59 8.10 6.55", "O 0.94 9.84 6.38", "O 8.24 9.84 6.36", "O 8.27 5.93 6.34", "O 4.60 2.03 6.34", "O 4.59 5.93 6.33", "O 4.60 9.84 6.33", "O 0.91 5.92 6.33", "O 8.28 2.02 6.31", "O 0.90 2.02 6.31", "O 10.10 11.69 6.08", "O 10.11 7.81 6.08", "O 2.75 3.89 6.03", "O 2.76 0.00 6.03", "O 6.43 3.90 6.02", "O 10.11 3.89 6.02", "O 6.43 0.00 6.01", "O 6.43 7.80 6.00", "O 2.76 7.80 6.00"]}, "beyond_DFT": {"method": "The RPA is exact exchange and the random-phase approximation's correlation on PBEsol's orbitals, in our DFT code, as single points without spin on the r²SCAN+rVV10 structures, and rSE adds renormalised single excitations. The slabs have one shifted k-point, or 2×2 where that needed a large correction, and 10 Å or more of vacuum, and the response a cutoff of 200 eV, with our DFT code's own corrections for the mesh and that cutoff. A 2×2 mesh moved three such energies by at most 2%, and six with large corrections by 1 to 22% (about 0.02 eV at most). 400 eV moved three on Si(100) by about 1%. These values haven't been checked against measurements.", "k_mesh": "1×1", "reaction": "HF(g) → HF(surface, split or whole)", "mean_from_the_starting_surface_eV": {"RPA": -0.23, "RPA+rSE": -0.36}, "doubts": ["rSE may overbind on a metal with an empty d shell: against 13 measured adsorptions on TiO₂ it did so by a mean 29% (0.23 eV), where the plain RPA erred by 8%."]}, "second_code": {"method": "r²SCAN+rVV10 single points on the same structures, in our DFT code and in VASP (600 eV), in eV. Both use one k-point, so they compare the codes and aren't converged values.", "HF(g) → HF(surface, split or whole)": {"our DFT code": -0.38, "VASP": -0.38}, "taking off H₂O(g)": {"our DFT code": 1.5, "VASP": 1.51}}, "run_times": ["r²SCAN+rVV10 relaxation of the starting surface in our DFT code, with other functionals' single points (72 atoms): 564 s on 16 vCPUs (AMD EPYC).", "r²SCAN+rVV10 relaxations of a gas in our DFT code, with other functionals' single points, 2 runs (2 to 3 atoms): 800 to 1,851 s each on 8 vCPUs (AMD EPYC).", "relaxations with the treatment undone, on the learned potential PET-MAD-S (1.6): 26 s on 16 vCPUs (Intel Xeon 6975P-C).", "HSE06 single points in our DFT code, from r²SCAN+rVV10's states (72 atoms): 723 s on 32 vCPUs (AMD EPYC 9755).", "basin hopping on the learned potentials PET-MAD-XS and PET-MAD-S (1.6), 2 runs (76 atoms): 1,070 to 1,237 s each on 16 vCPUs (AMD EPYC).", "r²SCAN+rVV10 relaxations of a coverage's candidates in our DFT code, with other functionals' single points (76 atoms): 2,408 s on 16 vCPUs (AMD EPYC).", "relaxations with a learned potential, and not DFT, 3 runs (76 atoms): 1 to 3 s each on one shared H100.", "r²SCAN+rVV10 relaxations of the surfaces that products leave behind, in our DFT code, with other functionals' single points (73 atoms): 888 s on 16 vCPUs (Intel Xeon).", "HSE06 single points in our DFT code, from r²SCAN+rVV10's states (76 atoms): 56 s on one H100.", "single point with r²SCAN+rVV10 in our DFT code, 3 runs (72 to 76 atoms): 57 to 308 s each on 16 vCPUs (AMD EPYC, Intel Xeon, Intel Xeon 6975P-C).", "the RPA on PBEsol's orbitals, in our DFT code, 2 runs (72 to 76 atoms): 56 s each on one H100.", "the RPA on PBEsol's orbitals, in our DFT code (2 atoms): 10 s on one H200."]}